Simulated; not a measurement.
{"formula": "Cs2TlAl3F12", "space_group": "R-3m", "property": "spin–orbit splittings at the band edges", "method": {"name": "r²SCAN with spin–orbit coupling", "program": "dft", "known_error": "In our tests on 11 semiconductors with no atom heavier than tellurium, r²SCAN's split-off energies were typically 5% under the measured ones (in Carrier and Wei, arXiv:cond-mat/0403409), while its gaps are usually too narrow, and its spin splittings have had only one test against measurement (Sakano et al., arXiv:1205.3005)."}, "notes": ["The bands, and so the gap, were made self-consistent with spin–orbit coupling, with no atom moved.", "The crystal has an inversion, which with time reversal keeps every level twofold, so no band's spins are split.", "Coordinates of k are in the reciprocal axes of the conventional cell.", "The remaining notes are on the crystal's structure and ground state.", "Without spin–orbit coupling, the gap in r²SCAN of a halide of Tl or Pb is typically about 10% too narrow.", "With spin–orbit coupling a gap in r²SCAN is usually too narrow, so it needn't be nearer the real one than the gap without."], "structure": {"cell": {"a": 7.063, "c": 19.203}, "sites": [["Cs", "6c", 0, 0, 0.3826], ["Tl", "3a", 0, 0, 0], ["Al", "9d", 0.5, 0, 0.5], ["F", "18h", 0.1247, 0.8753, 0.1568], ["F", "18h", 0.1471, 0.8529, 0.7428]], "relaxed_in": "r²SCAN", "starting_structure": "a calculated one from the Alexandria database"}, "values": {"r²SCAN_gap_without_the_coupling_eV": 6.22, "r²SCAN_gap_with_the_coupling_eV": 5.61, "valence_top_at": "near k = (0.28, 0.44, 0.42)", "conduction_bottom_at": "zone-boundary point k = (0, 0, 1.5)", "valence_spin_splitting_meV": 0, "valence_spin_splitting_coefficient_α_eV_Å": 0, "conduction_spin_splitting_meV": 0, "conduction_spin_splitting_coefficient_α_eV_Å": 0}, "ground_state": {"method": "r²SCAN", "program": "dft", "energy_above_hull_meV_per_atom": 0, "magnetic_order": "none"}, "notes_on_the_results": {"notes": ["Without the coupling, the conduction edge at the zone-boundary point k = (0.5, 0, 0.5) has three levels within 882 meV. With it, the second pair of levels there lies 999 meV higher than the first, and the third 1.57 eV higher. The closest fit to one threefold level has a split-off energy of 1.09 eV. That doesn't count as a value, since levels so far apart may be unrelated, and fit by chance.", "Without the coupling, the valence edge isn't a threefold level that lies clear of the other bands, so it gets no split-off energy."]}, "run_times": {"this_property": ["r²SCAN+SOC single point with band energies (18 atoms, 50 k-points, with a search for the band edges over many further k-points): 14 s on 16 vCPUs (Intel Xeon)."]}}